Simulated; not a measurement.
{"formula": "CuGaO2", "space_group": "Pna2_1", "property": "Pockels effect", "method": {"name": "r²SCAN perturbation theory for χ⁽²⁾, the Raman tensors, the Born charges and the vibrations at Γ, in a clamped cell at 0 K and at low optical frequency", "program": "The DFT code, with our own scripts for combining those by Veithen, Gonze and Ghosez's formula", "known_error": "The error of these figures isn't known, since our tests against measurement counted no such run."}, "notes": ["Copper's filled 3d levels lie too high in r²SCAN, which often makes the gap far too narrow, so the electrons' response may be several times too large.", "The remaining notes are on the crystal's structure and ground state.", "r²SCAN binds monovalent Cu in oxides too weakly against divalent Cu and the metal, by about 0.1 eV for each Cu atom in our test against measurement. So it makes Cu₂O unstable against CuO and Cu, though the real one is stable.", "r²SCAN puts Cu's and Ag's filled d levels too high, so such a compound's gap is typically 0.8 to 1.5 eV too narrow, and can close."], "caution": "Some of these results are doubtful; see the notes after them.", "values": {"largest_r_pm_per_V": null, "largest_n3r_pm_per_V": null, "largest_n3r_over_the_permittivity_along_the_field_pm_per_V": null}, "structure": {"cell": {"a": 5.5, "b": 6.618, "c": 5.236}, "sites": [["Cu", "4a", 0.0133, 0.1201, 0], ["Ga", "4a", 0.0799, 0.6229, -0.0384], ["O", "4a", 0.0584, 0.6032, 0.6083], ["O", "4a", 0.1001, 0.1548, 0.5669]], "relaxed_in": "r²SCAN", "starting_structure": "a calculated one from the Materials Project"}, "ground_state": {"method": "r²SCAN", "program": "dft", "energy_above_hull_meV_per_atom": 174, "magnetic_order": "none"}, "notes_on_the_results": {"notes": ["This run failed a check, so its figures are only in these notes, as calculated, and aren't given as values. In r²SCAN the least direct gap is only 0.65 eV, under our limit of 0.7 eV, below which a response of third order depends strongly on the gap, and may not be converged.", "The electrons' response keeps r²SCAN's own gap, which is about 0.6 eV on its k-mesh, though a mesh can miss the band edges. The cell is clamped, as above its acoustic resonances, so the part that a piezoelectric strain adds is left out.", "r in pm/V, with its electrons' and its ions' parts in brackets, and x, y and z along a, b and c: r₂₃ = +18.9 (−3.94, +22.9), r₁₃ = +15.9 (+0.62, +15.3), r₃₃ = +9.23 (−16.6, +25.9), r₅₁ = −3.98 (+0.60, −4.59), r₄₂ = −3.37 (−3.66, +0.28), and symmetry gives the rest.", "The largest coefficient for any polarisation of the light and direction of the field is 18.9 pm/V, for light polarised along b and a field along c. The clamped permittivity along that field is 13.7.", "Of that coefficient, taken as positive, the electrons give −3.94 pm/V and the ions +22.9. The ions' largest parts come from the vibrations at 55 cm⁻¹ (+10.2 pm/V, with its kinetic energy 71% on Cu, 19% on Ga and 10% on O), 93 cm⁻¹ (+5.50 pm/V, with 53% on Ga, 33% on Cu and 14% on O) and 64 cm⁻¹ (+4.56 pm/V, with 84% on Cu and 10% on O).", "The electrons' refractive index n at low frequency is 2.395 for light polarised along a, 2.334 along b and 2.424 along c. A field E changes the refractive index n by −n³rE/2.", "The product n³r reaches 241 pm/V, for about the same light and field as r.", "The ratio of n³r to the clamped permittivity along the field reaches 17.6 pm/V, for about the same light and field as r.", "The remaining notes are on the crystal's structure and ground state.", "The crystal lies 174 meV per atom above another structure of this formula, one from the Materials Project in space group R-3m."]}, "run_times": {"this_property": ["r²SCAN DFPT Raman tensors and χ⁽²⁾ with their ground state (16 atoms, 80 k-points, 567-point k-mesh for the density and further k-points of its own for the field's response): 10 min on 16 vCPUs (AMD EPYC).", "r²SCAN DFPT Γ-point phonons, permittivity and Born charges with their ground state (16 atoms, 200 k-points, further k-points of its own for the field's response): 18 min on 4 vCPUs (Intel Xeon Platinum 8488C).", "Together these used 3.9 vCPU-hours."]}}